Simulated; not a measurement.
{"formula": "Bi2Te3", "space_group": "R-3m", "property": "sound speeds, the Debye temperature, and rough estimates of the thermal conductivity", "method": {"name": "Christoffel's equation for sound, starting from the crystal as relaxed in revPBE", "program": "dft", "in_general": "The elastic constants, from strained cells in the ground state's own method, give the speeds and the Debye temperature. Cahill's model gives the conductivity of a glass, and Slack's formula a rough one for the crystal, with no scattering calculated and the anharmonicity guessed from Poisson's ratio. In our test on 51 measured crystals, with r²SCAN's elastic constants, Slack's was typically off by a factor of 2.6, either way. The ground state's own program gives the stresses. Our own scripts fit the elastic constants to them, and apply the published formulas."}, "caution": "Some of these results are doubtful; see the notes after them.", "values": {"longitudinal_sound_speed_of_a_polycrystal_in_km/s": null, "shear_sound_speed_of_a_polycrystal_in_km/s": null, "Debye_mean_of_the_sound_speeds_in_km/s": null, "highest_sound_speed_in_any_direction_in_km/s": null, "lowest_sound_speed_in_any_direction_in_km/s": null, "acoustic_impedance_of_a_polycrystal_in_MRayl": null, "Debye_temperature_from_the_elastic_constants_in_K": null, "least_lattice_thermal_conductivity_at_300_K_by_Cahill's_model_in_W/(m_K)": null, "lattice_thermal_conductivity_at_300_K_by_Slack's_formula_in_W/(m_K)": null}, "structure": {"cell": {"a": 4.472, "c": 42.7}, "sites": [["Bi", "6c", 0, 0, 0.382], ["Te", "3a", 0, 0, 0], ["Te", "6c", 0, 0, 0.2446]], "relaxed_in": "revPBE", "starting_structure": "a measured one from the Crystallography Open Database"}, "notes_on_the_results": {"notes": ["Sound, from the elastic constants by the DFT code's revPBE: there are no speeds to give.", "Elastic constants in GPa (atoms relaxed under strains of about 1%, x along a and y in the plane of a and b): C₁₁ = 36.5, C₁₂ = 8.3, C₁₃ = −0.1, C₃₃ = 0.1, C₄₄ = 0.0, C₁₄ = −0.1.", "Hill's mean would give a bulk modulus of 5.0 GPa and a shear modulus of 3.6 GPa. Those may be far off, and don't count as results, since the strain ε₃ costs too little to tell whether the crystal is mechanically stable."], "on_the_method": {"caveats": ["Its layers, chains or molecules are all but unbound in this functional, so its volume probably depends on where the relaxation stopped."]}}, "run_times": {"this_calculation": ["revPBE relaxation in a fixed cell for the elastic constants, 4 runs (5 atoms, 256 k-points): from 14 s to 19 s (both of those: 4 steps) on 16 vCPUs (Intel Xeon), summing to 67 s.", "revPBE relaxation in a fixed cell for the elastic constants (5 atoms, 256 k-points, 1 step): 9 s on 4 vCPUs (Intel Xeon).", "revPBE single point for the elastic constants (5 atoms, 256 k-points): 5 s on 4 vCPUs (Intel Xeon).", "Together these used 19 vCPU-minutes."]}}